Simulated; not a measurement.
{"formula": "MgZr6Rh5", "space_group": "Immm", "property": "orbital make-up of the electronic states", "method": {"name": "r²SCAN, with Löwdin's projections of the states", "program": "our DFT code", "known_error": "In our tests on 61 crystals, our DFT code and VASP agreed within 0.05 eV on a centre and 1 point on a share nine times in ten, but another choice of orbitals often changes a share by 10 to 60% of itself, and typically moves a centre by 0.1 eV, or by 0.3 for an early metal's d and 0.7 for a metal's p."}, "notes": ["Our DFT code projects the states on free atoms' orbitals, made orthogonal by Löwdin's method, and our own script averages over energy, so counts and shares are approximate.", "A shell's centre is the mean energy of the middle 80% of its filled states, over all its element's atoms, and its marks are the means around their 10% and 90% points. Its count includes its share of the bonds, so a formally empty shell has one too.", "Energies are from the Fermi level, and states are counted down to −12 eV, or −17 for Zr 4d. A shell may have gaps between its marks, so its centre is a mean and needn't be a level. Weight in a distant band can pull a mark far out, and the centre too.", "Densities of states are of both spins, and are converged to about 5%, except beside narrow peaks and in dips. Those at the Fermi level are averaged over about 0.1 eV, so beside a steep edge they take in its tail.", "The rest of the states lies in shells that aren't named, such as most elements' outer s, or in no orbital, as between the atoms. Most metals' empty p shells aren't projected on, so their neighbours' counts and shares take in part of that weight."], "structure": {"cell": {"a": 4.613, "b": 6.56, "c": 14.496}, "sites": [["Mg", "2a", 0, 0, 0], ["Zr", "4h", 0, 0.2373, 0.5], ["Zr", "8l", 0, 0.25, 0.1721], ["Rh", "2d", 0.5, 0, 0.5], ["Rh", "4i", 0, 0, 0.3316], ["Rh", "4j", 0.5, 0, 0.1393]], "relaxed_in": "r²SCAN", "starting_structure": "a calculated one from the Alexandria database"}, "values": {"filled_shells": {"Zr 4d": {"electrons_per_atom": 3.0, "centre_eV": -2.55, "lower_mark_eV": -4.4, "upper_mark_eV": -0.4}, "Rh 4d": {"electrons_per_atom": 8.3, "centre_eV": -3.09, "lower_mark_eV": -4.2, "upper_mark_eV": -1.6}}, "states_at_the_fermi_level_per_eV_per_atom": 0.65, "mean_states_per_eV_per_atom_in_ranges_from_the_fermi_level": {"−1.5 to 0 eV": 0.61, "−0.3 to 0 eV": 0.71, "0 to 0.3 eV": 0.81, "0 to 1.5 eV": 1.03}, "shares_at_the_fermi_level_percent": {"Zr 4d": 56, "Rh 4d": 27, "the rest": 17}, "states_at_the_fermi_level_per_eV_per_atom_of_its_element": {"Zr 4d": 0.73, "Rh 4d": 0.42}}, "ground_state": {"method": "r²SCAN", "program": "our DFT code", "energy_above_hull_meV_per_atom": 84, "magnetic_order": "none"}, "notes_on_the_results": {"notes": ["Within 1.5 eV of the Fermi level the density of states, per eV and atom and averaged over about 0.1 eV, is highest (1.38) at +1.15 eV. Within 1.5 eV of the Fermi level it is lowest (0.45) at −1.25 eV."]}, "run_times": {"this_property": ["Our DFT code, r²SCAN single point with density of states (12 atoms, 8×8×8 k-mesh, 15×15×15 k-mesh for the density of states): 74 s on 16 vCPUs (AMD EPYC)."]}}